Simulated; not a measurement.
{"formula": "YScUO6", "space_group": "P-31c", "property": "spin–orbit splittings at the band edges", "method": {"name": "r²SCAN with spin–orbit coupling", "program": "dft", "known_error": "In our tests on 11 semiconductors with no atom heavier than tellurium, r²SCAN's split-off energies were typically 5% under the measured ones (in Carrier and Wei, arXiv:cond-mat/0403409), while its gaps are usually too narrow, and its spin splittings have had only one test against measurement (Sakano et al., arXiv:1205.3005)."}, "notes": ["The bands, and so the gap, were made self-consistent with spin–orbit coupling, with no atom moved.", "The crystal has an inversion, which with time reversal keeps every level twofold, so no band's spins are split.", "Coordinates of k are in the reciprocal axes of the conventional cell.", "The remaining notes are on the crystal's structure and ground state.", "Where empty 5f levels set the gap, that in r²SCAN can be far narrower than a hybrid functional's, and we haven't tested it against measurement.", "With spin–orbit coupling a gap in r²SCAN is usually too narrow, so it needn't be nearer the real one than the gap without."], "structure": {"cell": {"a": 5.529, "c": 9.424}, "sites": [["Y", "2b", 0, 0, 0], ["Sc", "2c", "1/3", "2/3", 0.25], ["U", "2d", "2/3", "1/3", 0.25], ["O", "12i", 0.0038, 0.3506, 0.6363]], "relaxed_in": "r²SCAN", "starting_structure": "a calculated one from the Alexandria database"}, "values": {"r²SCAN_gap_without_the_coupling_eV": 2.31, "r²SCAN_gap_with_the_coupling_eV": 2.11, "valence_top_at": "Γ", "conduction_bottom_at": "near k = (0.17, 0, 0)", "valence_spin_splitting_meV": 0, "valence_spin_splitting_coefficient_α_eV_Å": 0, "conduction_spin_splitting_meV": 0, "conduction_spin_splitting_coefficient_α_eV_Å": 0}, "ground_state": {"method": "r²SCAN", "program": "dft", "energy_above_hull_meV_per_atom": 78, "magnetic_order": "none"}, "notes_on_the_results": {"notes": ["Without the coupling, neither edge is a threefold level that lies clear of the other bands, so no split-off energy is given."]}, "run_times": {"this_property": ["r²SCAN+SOC single point with band energies (18 atoms, 48 k-points, with a search for the band edges over many further k-points): 7 s on 16 vCPUs (AMD EPYC)."]}}